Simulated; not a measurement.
{"formula": "RbNaMnS3", "space_group": "P-1", "property": "relaxed structure and formation energy", "method": {"name": "r²SCAN+rVV10", "program": "dft"}, "notes": ["A learned potential took the relaxation's first steps, and DFT finished it. No distortion of lower symmetry was looked for, except any that an order of spins or orbitals brings, so the crystal may be unstable against one.", "The hull is built from a list of measured and predicted phases of these elements, in the same method. Most of those were relaxed by a learned potential and then loosely by DFT, which in a few left the potential's cell as it was.", "In our tests the cohesive energies of 22 transition metals missed by 0.4 eV per atom on average, and a compound carries its elements' errors in proportion.", "A label such as S1 counts that element's sites, in the structure's order.", "Our list of phases has no other structure of this formula, so none was compared.", "r²SCAN+rVV10 can give a metal moments that are too large, or that the real one lacks, and can choose the wrong order."], "caution": "Some of these results are doubtful; see the notes after them.", "structure": {"cell": {"a": 6.336, "b": 6.7, "c": 7.127, "alpha": 70.11, "beta": 85.04, "gamma": 80.83}, "sites": [["Rb", "2i", 0.2105, 0.1812, 0.0175], ["Na", "2i", 0.3243, 0.5152, 0.303], ["Mn", "2i", 0.2553, 0.9376, 0.5852], ["S", "2i", 0.0117, 0.7793, 0.4755], ["S", "2i", 0.3034, 0.6986, 0.8883], ["S", "2i", 0.4854, 0.1648, 0.618]], "relaxed_in": "r²SCAN+rVV10", "before_relaxation": {"source": "a calculated one from the Alexandria database", "space_group": "Cmcm", "cell": {"a": 7.046, "b": 13.186, "c": 6.588}, "sites": [["Rb", "4c", 0, 0.2399, 0.25], ["Na", "4c", 0, 0.5823, 0.25], ["Mn", "4c", 0, 0.9533, 0.25], ["S", "4c", 0, 0.7878, 0.25], ["S", "8e", 0.2144, 0, 0]]}}, "values": {"formation_energy_eV_per_atom": -1.075, "energy_above_hull_meV_per_atom": 74, "cohesive_energy_eV_per_atom": 3.52, "band_gap_eV": 0.0, "states_at_fermi_level_per_eV_per_atom": 0.16, "unenhanced_sommerfeld_coefficient_mJ_per_K2_per_mol_of_atoms": 0.38, "density_g_per_cm3": 3.07, "volume_Å3_per_atom": 23.39, "magnetic_order": "ferromagnetic", "kind_of_order_is_decided_in_this_method": false, "net_moment_μB_per_formula_unit": 3.0, "dimensions_of_bonding": 3, "is_polar": false, "nearest_neighbours_Å": {"Mn–S": 2.22, "Na–S": 2.76, "Rb–S": 3.23}, "neighbours": {"Rb": "9 S at 3.23 to 3.84 Å, 1 Na at 3.68 Å and 3 Mn (1 at 3.83, 1 at 3.89 and 1 at 3.92 Å)", "Na": "6 S at 2.76 to 3.09 Å", "Mn": "5 S at 2.22 to 2.35 Å", "S1": "2 Mn at 2.28 and 2.33 Å (96° apart), 2 Na at 2.92 and 3.09 Å and 3 Rb (1 at 3.73, 1 at 3.81 and 1 at 3.84 Å)", "S2": "1 Mn at 2.22 Å, 2 Na at 2.79 and 3.03 Å and 4 Rb at 3.29 to 3.60 Å", "S3": "2 Mn at 2.27 and 2.35 Å (93° apart), 2 Na at 2.76 and 2.85 Å and 2 Rb at 3.23 and 3.34 Å"}, "shortest_distances_of_other_pairs_Å": {"Mn–Mn": 3.36, "Na–Mn": 3.62, "Na–Na": 3.67, "Rb–Rb": 3.96}, "lowest_mixture_of_other_formulas": [{"formula": "NaMnS2", "space_group": "Pmn2_1", "share_of_atoms": 0.381, "formation_energy_eV_per_atom": -1.155, "structure_is_by_analogy": true}, {"formula": "Rb2S3", "space_group": "Cmc2_1", "share_of_atoms": 0.298, "formation_energy_eV_per_atom": -0.976, "structure_is_from": "the Materials Project"}, {"formula": "Rb2Mn3S4", "space_group": "Ibam", "share_of_atoms": 0.214, "formation_energy_eV_per_atom": -1.315, "structure_is_from": "the Materials Project"}, {"formula": "Na2S", "space_group": "Fm-3m", "share_of_atoms": 0.107, "formation_energy_eV_per_atom": -1.271, "structure_is_from": "the Materials Project"}], "energy_above_that_mixture_meV_per_atom": 74}, "notes_on_the_results": {"notes": ["The states at the Fermi level are averaged over about 0.1 eV. Its bands overlap so little that this average may be what gives it most of them, so they and the Sommerfeld coefficient are only rough.", "The crystal's relaxation began in space group Cmcm with 12 atoms in the primitive cell, and didn't keep that symmetry.", "Through its 6 S, Na shares edges with 3 Na and 3 Mn, and corners with 4 Mn. Through its 5 S, Mn shares edges with 3 Na and 2 Mn, and corners with 4 Na. That count leaves out Rb.", "The formation energy is relative to bcc Rb, bcc Na, antiferromagnetic δ-Mn (lower in r²SCAN+rVV10 than its usual form) and orthorhombic S₈.", "The magnetic order is undecided, since an order that lay near or below parallel spins in rougher runs has no final run on this structure.", "It has no gap, as the valence and conduction bands overlap, by at least 0.16 eV.", "Its bands, in r²SCAN+rVV10, touch or overlap only slightly, and that functional can close a real gap."], "on_the_method": {"known_error": "On compounds with a large volume per atom in our tests, it missed measured formation enthalpies by 0.06 eV per atom and volumes by 1.7% on average. Its competing phases and elements may have used any of our builds. Put on one zero, their energies agreed within 0.13 meV per atom in nine of ten, but about one magnetic run in fifty ended in another state."}}, "run_times": {"relaxation_and_ground_state": ["The learned potential PET-OMat, first guess at the structure, which DFT may not use (12 atoms): 7 s on 4 vCPUs (AMD EPYC).", "r²SCAN+rVV10 single point, 2 runs (12 atoms): 23 s (36 k-points, spin-polarised) and 25 s (144 k-points, light settings) on 4 vCPUs (Intel Xeon).", "r²SCAN+rVV10 single point, 34 runs (spin-polarised): from 10 s (24 atoms, 72 k-points, light settings) to 3.2 min (48 atoms, 96 k-points) on 16 vCPUs (Intel Xeon), summing to 20 min.", "r²SCAN+rVV10 relaxation, 12 runs (spin-polarised): from 19 s (12 atoms, 128 k-points, 6 steps) to 8.3 min (48 atoms, 36 k-points, 21 steps) on 16 vCPUs (Intel Xeon), summing to 23 min.", "r²SCAN+rVV10 single point with band energies, 4 runs (12 atoms, 336 k-points, spin-polarised): from 38 s (bands at 45 k-points) to 67 s (bands at 454 k-points) on 16 vCPUs (Intel Xeon), summing to 3.2 min.", "Together these used 13 vCPU-hours."]}}